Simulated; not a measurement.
{"formula": "SrAuCrTe3", "space_group": "P2_1/m", "property": "electric field gradients and quadrupole couplings", "method": {"name": "r²SCAN+rVV10", "program": "dft", "known_error": "These runs use the DFT code's usual PAW data, as the ground state did."}, "notes": ["The gradients are for atoms at rest. Vzz is the tensor's principal value of largest size. A coupling is the size of eQVzz/h, for the isotope's tabulated quadrupole moment Q (Stone, IAEA, INDC(NDS)-0833, 2021). A site's number counts its element's sites in the structure's order.", "Spin–orbit coupling is left out, which can move the gradients at and beside Au and Te. In our tests it moved some heavy elements' by next to nothing, and Bi's in Bi₂Se₃ by over half.", "The gradients are those of the magnetic state, whose order, uneven filling of the orbitals or slight distortion can give a site a gradient or an asymmetry that the structure's symmetry forbids. Where it makes a site's atoms differ, the largest is given. An NQR line leaves out the hyperfine field of that order, which would split it.", "The remaining notes are on the crystal's structure and ground state.", "r²SCAN+rVV10 can give a metal moments that are too large, or that the real one lacks, and can choose the wrong order."], "caution": "Some of these results are doubtful; see the notes after them.", "values": {"sites": {"Sr": {"Vzz_1e21_V_per_m2": 2.32, "asymmetry": 0.01, "isotope": "87Sr", "quadrupole_coupling_size_MHz": 17.1, "highest_NQR_line_MHz": 2.85}, "Au": {"Vzz_1e21_V_per_m2": 6.73, "asymmetry": 0.61, "Vzz_axis": "at 84° to its shortest bond (to Te)", "isotope": "197Au", "quadrupole_coupling_size_MHz": 89.0, "highest_NQR_line_MHz": 47.2}, "Cr": {"Vzz_1e21_V_per_m2": 0.71, "asymmetry": 0.83, "isotope": "53Cr", "quadrupole_coupling_size_MHz": 2.56, "highest_NQR_line_MHz": 1.42}, "Te1": {"Vzz_1e21_V_per_m2": 7.88, "asymmetry": 0.83}, "Te2": {"Vzz_1e21_V_per_m2": -6.36, "asymmetry": 0.1}, "Te3": {"Vzz_1e21_V_per_m2": 31.2, "asymmetry": 0.05}}}, "structure": {"cell": {"a": 8.181, "b": 4.237, "c": 9.631, "beta": 101.91}, "sites": [["Sr", "2e", 0.1875, 0.25, 0.2715], ["Au", "2e", 0.0734, 0.25, 0.5857], ["Cr", "2e", 0.662, 0.25, 0.1511], ["Te", "2e", 0.1204, 0.25, 0.8788], ["Te", "2e", 0.5629, 0.25, 0.8607], ["Te", "2e", 0.7082, 0.25, 0.4509]], "relaxed_in": "r²SCAN+rVV10", "starting_structure": "a calculated one from the Open Quantum Materials Database"}, "ground_state": {"method": "r²SCAN+rVV10", "program": "dft", "energy_above_hull_meV_per_atom": 85, "magnetic_order": "antiferromagnetic"}, "notes_on_the_results": {"notes": ["By Löwdin's projections in the DFT code, Au's d orbitals hold 9.75 electrons, and dxy + dx²−y² − (dxz + dyz)/2 − dz² is +0.01, with z along the axis of Vzz. These counts move charge from anions to cations, so they compare only between sites with like neighbours, and to about 0.03 electron. A positive imbalance makes Vzz more positive, but uneven p orbitals, which aren't counted, often outweigh it.", "The gradient at Au is less sure than the known error says. Those of linear gold(I) were 11 to 38% too small, and those of square-planar gold(III) up to 1.9 mm/s off, most of all where the measured one is near zero.", "At Sr, Cr, Te1, Te2 and Te3, a coarser mesh of k-points may change the gradient by up to a quarter, or by 0.04 × 10²¹ V/m² where it is small.", "Where the asymmetry is near 1, Vzz's sign and axis say little.", "The remaining notes are on the crystal's structure and ground state.", "The ground state's bands, in r²SCAN+rVV10, touch or overlap only slightly, and that functional can close a real gap."]}, "run_times": {"this_property": ["r²SCAN+rVV10 single point with electric field gradients (24 atoms, 308 k-points, spin-polarised): 2.1 min on 16 vCPUs (Intel Xeon).", "r²SCAN+rVV10 single point with electric field gradients on a coarser k-mesh as a check (24 atoms, 140 k-points, spin-polarised): 2.5 min on 16 vCPUs (Intel Xeon).", "r²SCAN+rVV10 single point (24 atoms, 144 k-points, spin-polarised): 3.1 min on 16 vCPUs (AMD EPYC).", "Together these used 2.1 vCPU-hours."]}}